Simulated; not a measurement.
{"formula": "Hg3CdS4", "space_group": "I-42m", "property": "refractive index and optical absorption", "method": {"name": "r²SCAN+rVV10 by independent particles, moved to HSE06's gap, without excitons, local fields, phonons or spin–orbit coupling", "program": "dft", "known_error": "In our tests on 54 crystals with direct gaps over 1.2 eV, it missed the refractive index measured below the gap by 3% on average, while Abbe numbers were about a quarter too high, and absorption near the edge was often only half the measured."}, "notes": ["The remaining notes are on the crystal's structure and ground state.", "The ground state's two gaps alone don't show whether spin–orbit coupling has inverted the bands."], "caution": "Some of these results are doubtful; see the notes after them.", "structure": {"cell": {"a": 5.885, "c": 11.762}, "sites": [["Hg", "2a", 0, 0, 0], ["Hg", "4d", 0, 0.5, 0.25], ["Cd", "2b", 0, 0, 0.5], ["S", "8i", 0.2484, 0.2484, 0.3758]], "relaxed_in": "r²SCAN+rVV10", "starting_structure": "a calculated one from the Alexandria database"}, "values": {"refractive_index_at_long_wavelengths": 2.81, "electronic_permittivity": 7.92, "refractive_index_at_589_nm": 2.74, "refractive_index_at_589_nm_by_polarisation": {"across c": 2.74, "along c": 2.73}, "birefringence_at_long_wavelengths": 0.002, "birefringence_at_589_nm": 0.004, "abbe_number": null, "onset_of_direct_absorption_at_1_per_μm_eV": 0.83, "onset_above_band_gap_eV": 0.01, "onset_of_direct_absorption_at_10_per_μm_eV": 2.12, "direct_absorption_at_589_nm_per_μm": 9.9, "efficiency_of_an_ideal_solar_cell_0.5_μm_thick_by_direct_absorption_percent": 25.9}, "ground_state": {"method": "r²SCAN+rVV10", "program": "dft", "energy_above_hull_meV_per_atom": 35, "magnetic_order": "none"}, "notes_on_the_results": {"notes": ["Every transition is moved up by 0.62 eV, which makes the least direct gap 0.82 eV, as in HSE06. That is also its band gap.", "The transition across r²SCAN+rVV10's least direct gap, at Γ, is allowed: its Kane energy 2|p|²/m is 7.5 eV, as a mean over polarisations. That is summed over the 3 transitions within about 0.03 eV of the lowest.", "Up to 8 eV, the mean ε₂, smoothed, has peaks of 6.7 at 3.6 eV and 8.4 at 6.7 eV.", "Light of 589 nm lies above the direct gap, so the index there is the real part of a complex one, which we haven't tested and which can change fast with the wavelength. The mean index rises by 0.0060 from 656 to 486 nm, for an Abbe number of 287.2, which doesn't count, since the crystal absorbs at or near those wavelengths.", "Sunlight (AM1.5G) offers 53.3 mA/cm² above the band gap of 0.82 eV, of which a film 500 nm thick on a mirror, with no reflection at its front, absorbs 52.7. With only the radiative loss of a perfect absorber with that gap, a film's efficiency would be 25.9%. That is as uncertain as the absorption near the edge.", "The shift exceeds the gap that it corrects, so the strength of the absorption near the edge is uncertain.", "The onsets share the error of HSE06's gap. In our tests on 27 semiconductors to which it gave under 1 eV, HSE06 missed the measured gap by 0.2 eV on average.", "The remaining notes are on the crystal's structure and ground state.", "In r²SCAN+rVV10, a gap as narrow as this crystal's is often half the real one, or less."]}, "run_times": {"this_property": ["HSE06 single point (8 atoms, 75 k-points): 17 s on 16 vCPUs (AMD EPYC).", "HSE06 single point with band energies (8 atoms, 75 k-points, bands at 3 k-points): 32 s on 16 vCPUs (AMD EPYC).", "r²SCAN+rVV10 single point with independent-particle optics, 2 runs (8 atoms, 147 k-points): 18 s (1 k-point for the optics, 11 empty bands) and 3.1 min (38 empty bands) on 4 vCPUs (AMD EPYC).", "Together these used 27 vCPU-minutes."]}}